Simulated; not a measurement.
{"formula": "Cu3Au12Al", "space_group": "P4/mmm", "property": "relaxed structure and formation energy", "method": {"name": "r²SCAN", "program": "our DFT code", "known_error": "On alloys and other crystals with few anions or none in our tests, it missed measured formation enthalpies by 0.05 eV per atom and volumes by 1.5% on average. Its competing phases and elements may have used any of our builds. Put on one zero, their energies agreed within 0.13 meV per atom in nine of ten, but about one magnetic run in fifty ended in another state."}, "notes": ["A learned potential took the relaxation's first steps, and DFT finished it. No distortion of lower symmetry was looked for, except any that an order of spins or orbitals brings, so the crystal may be unstable against one.", "The values with spin–orbit coupling rest on a further run, with no atom moved. All the others leave it out. In our tests on six compounds, our DFT code and VASP differed by 0.01 eV per atom on average in the coupling's effect on the formation energy.", "The hull is built from a list of measured and predicted phases of these elements, in the same method. Most of those were relaxed by a learned potential and then loosely by DFT, which in a few left the potential's cell as it was.", "In our tests the cohesive energies of 22 transition metals missed by 0.4 eV per atom on average, and a compound carries its elements' errors in proportion.", "The states at the Fermi level are averaged over about 0.1 eV.", "A label such as Cu1 counts that element's sites, in the structure's order.", "The formation energy is relative to fcc Cu, fcc Au and fcc Al.", "Our list of phases has no other structure of this formula, so none was compared."], "values": {"formation_energy_eV_per_atom": -0.058, "energy_above_hull_meV_per_atom": 36, "cohesive_energy_eV_per_atom": 3.58, "band_gap_eV": 0.0, "states_at_fermi_level_per_eV_per_atom": 0.31, "unenhanced_sommerfeld_coefficient_mJ_per_K2_per_mol_of_atoms": 0.72, "density_g_per_cm3": 16.45, "volume_Å3_per_atom": 16.28, "magnetic_order": "none", "formation_energy_with_spin_orbit_eV_per_atom": -0.071, "band_gap_with_spin_orbit_eV": 0.0, "states_at_fermi_level_with_spin_orbit_per_eV_per_atom": 0.32, "dimensions_of_bonding": 3, "is_polar": false, "nearest_neighbours_Å": {"Cu–Au": 2.82, "Au–Au": 2.83, "Au–Al": 2.85}, "neighbours": {"Cu1 and Cu2": "12 Au at 2.82 to 2.86 Å [cuboctahedron]", "Au1, Au3 and Au4": "8 Au at 2.83 to 2.85 Å and 4 Cu at 2.82 to 2.85 Å [cuboctahedron]", "Au2": "4 Al at 2.85 Å and 8 Au at 2.86 Å [cuboctahedron]", "Au5": "8 Au (2 at 2.84, 4 at 2.85 and 2 at 2.86 Å), 2 Al at 2.86 Å and 2 Cu at 2.86 Å [cuboctahedron]", "Al": "12 Au (4 at 2.85 and 8 at 2.86 Å) [cuboctahedron]"}, "shortest_distances_of_other_pairs_Å": {"Cu–Cu": 3.96}, "lowest_mixture_of_other_formulas": [{"formula": "CuAu6Al", "space_group": "I4/mmm", "share_of_atoms": 0.5, "formation_energy_eV_per_atom": -0.153, "structure_is_by_analogy": true}, {"formula": "CuAu2", "space_group": "I4/mmm", "share_of_atoms": 0.375, "formation_energy_eV_per_atom": -0.046, "structure_is_from": "Alexandria"}, {"formula": "Au", "share_of_atoms": 0.125}], "energy_above_that_mixture_meV_per_atom": 36}, "structure": {"cell": {"a": 4.029, "c": 16.047}, "sites": [["Cu", "1a", 0, 0, 0], ["Cu", "2g", 0, 0, 0.2468], ["Au", "1c", 0.5, 0.5, 0], ["Au", "1d", 0.5, 0.5, 0.5], ["Au", "2h", 0.5, 0.5, 0.2483], ["Au", "4i", 0, 0.5, 0.1239], ["Au", "4i", 0, 0.5, 0.3735], ["Al", "1b", 0, 0, 0.5]], "relaxed_in": "r²SCAN", "before_relaxation": {"source": "a calculated one from the Alexandria database", "space_group": "P4/mmm", "cell": {"a": 4.108, "c": 16.012}, "sites": [["Cu", "1a", 0, 0, 0], ["Cu", "2g", 0, 0, 0.2465], ["Au", "1c", 0.5, 0.5, 0], ["Au", "1d", 0.5, 0.5, 0.5], ["Au", "2h", 0.5, 0.5, 0.2484], ["Au", "4i", 0, 0.5, 0.1238], ["Au", "4i", 0, 0.5, 0.3737], ["Al", "1b", 0, 0, 0.5]]}}, "notes_on_the_results": {"notes": ["No lower state came from starting with parallel spins."]}, "run_times": {"relaxation_and_ground_state": ["The learned potential PET-MAD, first guess at the structure, which DFT may not use (16 atoms): 13 s on 4 vCPUs (AMD EPYC).", "Our DFT code, r²SCAN single point, 4 runs (16 atoms): from 24 s (32 k-points, spin-polarised) to 48 s (144 k-points, spin-polarised, light settings) on 4 vCPUs (Intel Xeon), summing to 2.4 min.", "Our DFT code, r²SCAN single point (16 atoms, 864 k-points): 20 s on 16 vCPUs (Intel Xeon).", "Our DFT code, r²SCAN relaxation (16 atoms, 243 k-points, 5 steps): 19 s on 16 vCPUs (Intel Xeon).", "Our DFT code, r²SCAN single point with band energies (16 atoms, 196 k-points, bands at 103 k-points): 23 s on 16 vCPUs (Intel Xeon).", "Our DFT code, r²SCAN single point with density of states (16 atoms, 98 k-points, 784-point k-mesh for the density of states): 23 s on 16 vCPUs (Intel Xeon).", "Our DFT code, r²SCAN+SOC single point with density of states (16 atoms, 98 k-points, 784-point k-mesh for the density of states): 73 s on 16 vCPUs (Intel Xeon).", "Together these used 52 vCPU-minutes."]}}